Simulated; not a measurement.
{"formula": "EuAcPd4", "space_group": "F-43m", "property": "relaxed structure and formation energy", "method": {"name": "r²SCAN", "program": "dft", "known_error": "On alloys and other crystals with few anions or none in our tests, it missed measured formation enthalpies by 0.05 eV per atom and volumes by 1.5% on average."}, "notes": ["A learned potential took the relaxation's first steps, and DFT finished it. No distortion of lower symmetry was looked for, except any that an order of spins or orbitals brings, so the crystal may be unstable against one.", "The values with spin–orbit coupling rest on a further run, with no atom moved and the spins started along c. All the others leave it out.", "The hull is built from a list of measured and predicted phases of these elements, in the same method. Most of those were relaxed by a learned potential and then loosely by DFT, which in a few left the potential's cell as it was.", "In our tests the cohesive energies of 22 transition metals missed by 0.4 eV per atom on average, and a compound carries its elements' errors in proportion.", "The states at the Fermi level are averaged over about 0.1 eV.", "Our list of phases has no other structure of this formula, so none was compared.", "r²SCAN puts Eu's filled 4f levels too high, which narrows the gap of a compound of divalent Eu or closes it, and its volume can be 5% too small.", "Actinium has no stable isotope, so this crystal is radioactive.", "r²SCAN can choose the wrong magnetic order in a metal."], "caution": "Some of these results are doubtful; see the notes after them.", "values": {"formation_energy_eV_per_atom": -0.775, "energy_above_hull_meV_per_atom": 18, "cohesive_energy_eV_per_atom": 4.46, "band_gap_eV": 0.0, "states_at_fermi_level_per_eV_per_atom": 0.65, "unenhanced_sommerfeld_coefficient_mJ_per_K2_per_mol_of_atoms": 1.53, "density_g_per_cm3": 10.94, "volume_Å3_per_atom": 20.36, "magnetic_order": "ferromagnetic", "kind_of_order_is_decided_in_this_method": true, "net_moment_μB_per_formula_unit": 7.21, "formation_energy_with_spin_orbit_eV_per_atom": -0.778, "band_gap_with_spin_orbit_eV": 0.0, "states_at_fermi_level_with_spin_orbit_per_eV_per_atom": 0.8, "dimensions_of_bonding": 3, "is_polar": false, "nearest_neighbours_Å": {"Pd–Pd": 2.78, "Eu–Pd": 3.26, "Ac–Pd": 3.27}, "neighbours": {"Eu": "12 Pd at 3.26 Å and 4 Ac at 3.41 Å", "Ac": "12 Pd at 3.27 Å and 4 Eu at 3.41 Å", "Pd": "6 Pd (3 at 2.78 and 3 at 2.79 Å), 3 Eu at 3.26 Å and 3 Ac at 3.27 Å [icosahedron]"}, "lowest_mixture_of_other_formulas": [{"formula": "EuPd2", "space_group": "Fd-3m", "share_of_atoms": 0.5, "formation_energy_eV_per_atom": -0.749, "structure_is_from": "the Materials Project"}, {"formula": "Ac7Pd16", "space_group": "I-42m", "share_of_atoms": 0.295, "formation_energy_eV_per_atom": -0.826, "structure_is_by_analogy": true}, {"formula": "Ac3Pd5", "space_group": "P-62m", "share_of_atoms": 0.205, "formation_energy_eV_per_atom": -0.851, "structure_is_by_analogy": true}], "energy_above_that_mixture_meV_per_atom": 18}, "structure": {"cell": {"a": 7.877}, "sites": [["Eu", "4a", 0, 0, 0], ["Ac", "4c", 0.25, 0.25, 0.25], ["Pd", "16e", 0.6254, 0.6254, 0.6254]], "relaxed_in": "r²SCAN", "before_relaxation": {"source": "a calculated one from the Open Quantum Materials Database", "space_group": "F-43m", "cell": {"a": 7.871}, "sites": [["Eu", "4a", 0, 0, 0], ["Ac", "4c", 0.25, 0.25, 0.25], ["Pd", "16e", 0.6254, 0.6254, 0.6254]]}}, "notes_on_the_results": {"notes": ["The formation energy is relative to distorted bcc Eu (antiferromagnetic in r²SCAN), fcc Ac and fcc Pd (ferromagnetic in r²SCAN, unlike the real metal; the moments lower that metal by about 10 meV per Pd atom).", "The relaxed crystal is itself among the listed phases, one from OQMD.", "Spin–orbit coupling's change in the states at the Fermi level is so large that it may come from a sharp peak in the density of states, and is then unreliable."]}, "run_times": {"relaxation_and_ground_state": ["The learned potential PET-OMat, first guess at the structure, which DFT may not use (6 atoms): 12 s on 4 vCPUs (AMD EPYC).", "r²SCAN single point, 7 runs (spin-polarised): from 22 s (6 atoms, 4×4×4 k-mesh) to 3.4 min (12 atoms, 216 k-points, light settings) on 4 vCPUs (Intel Xeon), summing to 9.2 min.", "r²SCAN single point, 2 runs (12 atoms, spin-polarised): 71 s (512 k-points) and 73 s (256 k-points, light settings) on 16 vCPUs (Intel Xeon).", "r²SCAN relaxation (6 atoms, 7×7×7 k-mesh, spin-polarised, 4 steps): 2.5 min on 4 vCPUs (Intel Xeon).", "r²SCAN single point with band energies (6 atoms, 1,024 k-points, bands at 72 k-points, spin-polarised): 3.2 min on 4 vCPUs (Intel Xeon).", "r²SCAN single point with density of states (6 atoms, 6×6×6 k-mesh, 12×12×12 k-mesh for the density of states, spin-polarised): 53 s on 4 vCPUs (Intel Xeon).", "r²SCAN+SOC single point with density of states (6 atoms, 6×6×6 k-mesh, 12×12×12 k-mesh for the density of states): 3.0 min on 16 vCPUs (Intel Xeon).", "Together these used 2.5 vCPU-hours."]}}